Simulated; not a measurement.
{"step": "CH3CCH3* → CH3CCH2* + H*", "face": "C54-TiSi₂(131)", "about": "Part of a network of reactions for the thermal atomic layer deposition of TiSi2 on itself. The slab was cut from the crystal at rev-vdW-DF2's lattice (a = 4.805, b = 8.267, c = 8.541 Å), and is 7.5 Å thick, with its lowest 50% of atoms held and Si and Ti outermost. In rev-vdW-DF2 its surface energy is 10% above that of the lowest face that was tried, (111), at chemical potentials midway between those of the film's equilibria with its two neighbouring solids. In rev-vdW-DF2's tests of this slab with Cl, CO and an adatom, a finer k-mesh than the energies' moved an energy of adsorption by up to 0.01 eV (0.8%), a wider cell (where the site was the same) by 0.008 eV (0.5%), and more held layers by 0.01 eV (0.7%), where the percentages are of those energies' mean size. By rev-vdW-DF2's static energies this ending would take up more Si even at the film's Si-poor limit, so a lone fragment here binds to a face that would probably be partly covered. The film is taken to be this form of the crystal, though it may grow in another, or be amorphous.", "method": "Plane-wave PAW DFT in our DFT code. rev-vdW-DF2 made the structures and vibrations, from starts that learned potentials proposed, and r²SCAN+rVV10, optB88-vdW and RPBE are single points on those structures. optB88-vdW is close kin to rev-vdW-DF2, so their agreement shows little, and RPBE has no dispersion, so it binds large fragments too weakly. A star marks what is adsorbed. Each fragment is alone in its cell on a clean face, where a film that grows is crowded and rough. Energies are electronic, with no zero-point energy unless they say so. The slab is Ti24Si48, with its lowest 36 atoms held, in a cell of 1.11 nm² by 25 Å, with a dipole correction. Its k-mesh is 2×2 shifted for structures and 3×3 shifted for energies, which are extrapolated from a Gaussian smearing of 0.2 eV. Each energy had a search for lower electronic states. rev-vdW-DF2's also tested for a magnet, and the other methods have spin only where it found one. Wavenumbers are with the slab held still, so by the reduced mass the stretch of a bond to one of its atoms is too low, by up to about half where that atom is much the lighter. Reactants and products are each at their lowest found, and apart, from runs that aren't among those timed here. Atoms count as bonded within 1.22 times the sum of their covalent radii plus 0.1 Å, and hollows of different stacking aren't told apart.", "search": "The learned potential PET-MAD began 18 scans and 40 guesses with the bonds half made, and refined the lowest, which it also tried at 24 other places. Another learned potential climbed from 32 copies of the lowest tops. DFT tried 3 of the lowest paths, and a lower one may exist. Moves between sites and conformers are taken to be faster than the step. One calculator jumped between all these structures, which is the likely cause of any warning on its trajectory's energy.", "known_errors": ["Against 15 barriers of small molecules on Ru, Rh, Ir and NiAl, derived from measurements (three are those of functionals that match molecular beams, one of them RPBE), the mean absolute error was 0.41 eV (46% of the mean size) in rev-vdW-DF2, 0.50 (55%) in r²SCAN+rVV10, 0.35 (39%) in optB88-vdW and 0.16 (18%) in RPBE. On average rev-vdW-DF2 put the 7 from the gas 0.56 eV (77%) too low, the 5 splittings on the surface 0.29 eV (31%) too low and the 3 recombinations 0.28 eV (22%) too high. In rev-vdW-DF2, 29 differences between them of over 0.2 eV (0.87 on average) were 58% off, and 86% had the right sign. So rev-vdW-DF2 missed our pass mark (0.2 eV and 25%, with differences under 50% off and 85% right in sign). RPBE met it. Trends between faces are barely tested. No measured case had a halogen, a precursor or a large ligand, or was on Mo or a silicide.", "A random 162 steps were searched again on PET-MAD alone, about three times as hard and from another seed. In rev-vdW-DF2 its top was over 0.1 eV lower (about 14% of a typical barrier) in 24, and that much higher in 11. Only 10 of the lower ones were converged saddles that lead to the products, and those were at most 0.5 eV lower.", "As a test of the program alone, VASP made r²SCAN+rVV10 single points on the same structures for 1099 steps of smaller fragments without spin. Its barriers differed from our DFT code's by a mean 0.004 eV (0.6% of their mean size), and by at most 0.03."], "outcome": "The top is a saddle that was converged on DFT's forces, with a negative curvature along its mode. DFT relaxations from its two sides gave the structures before and after it. Those could stop at 0.05 eV/Å, so either may be a shelf and no true minimum.", "top_above_the_reactants_eV": {"rev-vdW-DF2": 0.55, "r²SCAN+rVV10": 0.66, "optB88-vdW": 0.51, "RPBE": 0.48, "range": "0.18 eV, 33% of their mean size (0.15 eV without RPBE)"}, "reaction_energy_eV": {"rev-vdW-DF2": 0.04, "r²SCAN+rVV10": 0.09, "optB88-vdW": 0.06, "RPBE": 0.22, "range": "0.18 eV, 176% of their mean size (0.05 eV without RPBE)", "signs": "agree"}, "rates": {"about": "By transition-state theory, at kT/h over the highest in free energy of the top and the two sides, with no tunnelling, diffusion or count of equivalent paths. Where two fragments meet, a constant is per site, and is to be multiplied by both coverages. The adsorbate's atoms vibrate harmonically on a rigid slab, with imaginary modes and those under 50 cm⁻¹ raised to that, which understates the entropy of what is loosely bound.", "°C": [200, 300, 400], "forward": {"rev-vdW-DF2_zero_point_change_to_the_top_eV": -0.13, "rev-vdW-DF2_prefactor_over_the_top_at_300_°C_per_s": "8.4e+12", "log10_rate_constant_per_s": {"rev-vdW-DF2": [8.4, 9.2, 9.8], "r²SCAN+rVV10": [7.2, 8.2, 9.0], "optB88-vdW": [8.8, 9.6, 10.1], "RPBE": [9.1, 9.8, 10.3], "range": [1.9, 1.6, 1.3], "range_without_RPBE": [1.6, 1.4, 1.1]}}, "backward": {"rev-vdW-DF2_zero_point_change_to_the_top_eV": 0.02, "rev-vdW-DF2_prefactor_over_the_top_at_300_°C_per_s": "1.8e+13", "log10_rate_constant_per_s": {"rev-vdW-DF2": [7.6, 8.6, 9.4], "r²SCAN+rVV10": [6.9, 8.1, 8.9], "optB88-vdW": [8.2, 9.1, 9.8], "RPBE": [10.2, 10.8, 11.2], "range": [3.3, 2.7, 2.3], "range_without_RPBE": [1.3, 1.0, 0.9]}}}, "in_rev-vdW-DF2": {"apart": {"CH3CCH3*": "C to 1 Ti (×2); H to 1 Ti (×2); C to 1 Si and 2 Ti", "CH3CCH2*": "C to 1 Si and 1 Ti; H to 1 Ti (×2); C to 2 Si and 1 Ti; C to 1 Ti", "H*": "H to 2 Ti"}, "along_the_path": {"before": {"eV_against_the_top_on_the_structures_mesh": -0.47, "parting_C6–H8_Å": 1.16, "bonded": "C to 1 Si and 1 Ti; C to 1 Ti; H to 1 Ti"}, "top": {"eV_against_the_top_on_the_structures_mesh": 0.0, "parting_C6–H8_Å": 1.71, "bonded": "C to 1 Si and 1 Ti; C to 1 Ti; H to 1 Ti"}, "after": {"eV_against_the_top_on_the_structures_mesh": -0.1, "parting_C6–H8_Å": 2.28, "bonded": "C to 1 Si and 1 Ti; C to 1 Ti; H to 1 Si and 1 Ti"}}, "at_the_top": {"bonds_to_the_slab_Å": {"C5–Si(s)": [1.9], "C5–Ti(s)": [2.3], "C6–Ti(s)": [2.35], "H8–Ti(s)": [1.79]}, "own_bonds_Å": {"C1–H2": 1.1, "C1–H3": 1.1, "C1–H4": 1.1, "C1–C5": 1.52, "C5–C6": 1.43, "C6–H7": 1.1, "C6–H9": 1.1}, "bader_charge_e": -1.23, "bader_charges_e": {"C1": 0.04, "H2": 0.01, "H3": -0.04, "H4": 0.0, "C5": -0.86, "C6": -0.18, "H7": 0.04, "H8": -0.26, "H9": 0.03}, "work_function_eV": {"clean": 4.38, "with_it": 4.22}, "d_band_centre_of_the_bonded_atoms_when_clean_eV": 0.95, "largest_move_of_a_slab_atom_Å": 0.23, "wavenumbers_cm-1": "790i 122 142 207 244 297 321 448 492 539 859 921 971 993 1021 1141 1228 1332 1398 1416 1421 1570 2876 2935 2962 2967 3034", "structure_Å": "C1 0.00 0.00 2.44; H2 -0.48 0.41 3.35; H3 -0.76 -0.61 1.92; H4 0.82 -0.67 2.76; C5 0.51 1.13 1.57; C6 1.68 1.82 2.05; H7 1.73 2.91 2.02; H8 3.09 1.84 1.08; H9 2.17 1.39 2.94; Si(s) -0.51 1.95 0.19; Ti(s) 2.12 0.85 -0.05"}}, "run_times": ["a search for a fragment's poses with the learned potential PET-MAD (81 atoms): 312 s on 16 vCPUs (Intel Xeon).", "a search for a step's saddles with the learned potential PET-MAD (81 atoms): 687 s on 16 vCPUs (Intel Xeon).", "rev-vdW-DF2 search for a saddle and its ends in our DFT code, with the learned potential PET-MAD choosing the steps, 2 runs (81 atoms): 368 to 422 s each on 16 vCPUs (Intel Xeon).", "rev-vdW-DF2 relaxation of a slab in our DFT code (72 atoms): 31 s on 16 vCPUs (AMD EPYC).", "rev-vdW-DF2 single point on a slab in our DFT code, with a search for lower electronic states, 3 runs (72 to 81 atoms): 14 to 344 s each on 16 vCPUs (AMD EPYC).", "r²SCAN+rVV10 single point on a slab in our DFT code, with a search for lower electronic states, 2 runs (72 to 81 atoms): 104 to 133 s each on 16 vCPUs (AMD EPYC).", "optB88-vdW single point on a slab in our DFT code, with a search for lower electronic states, 2 runs (72 to 81 atoms): 31 to 72 s each on 16 vCPUs (AMD EPYC, Intel Xeon).", "RPBE single point on a slab in our DFT code, with a search for lower electronic states, 2 runs (72 to 81 atoms): 32 to 40 s each on 16 vCPUs (AMD EPYC, Intel Xeon).", "searches for saddles and their ends with a learned potential, and not DFT (81 atoms): 18 s on one shared H100.", "rev-vdW-DF2 force constants of an adsorbate by finite differences in our DFT code, 2 runs (81 atoms): 278 to 776 s each on 16 vCPUs (AMD EPYC, Intel Xeon)."]}